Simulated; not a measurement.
{"formula": "Sc4AuSnO", "space_group": "Cmcm", "property": "Mössbauer parameters", "of": {"nucleus": "197Au"}, "method": {"name": "r²SCAN", "program": "dft", "known_error": "Those of linear gold(I) were 11 to 38% too small, and those of square-planar gold(III) up to 1.9 mm/s off, most of all where the measured one is near zero."}, "notes": ["Spin–orbit coupling is left out, which can move the gradients at and beside Au and Sn. In our tests it moved some heavy elements' by next to nothing, and Bi's in Bi₂Se₃ by over half.", "The line was fitted to shifts from −1.47 to +2.45 mm/s, so one outside that range may be further off."], "structure": {"cell": {"a": 6.065, "b": 14.763, "c": 6.067}, "sites": [["Sc", "4c", 0, 0.067, 0.25], ["Sc", "4c", 0, 0.4108, 0.25], ["Sc", "8d", 0.25, 0.25, 0], ["Au", "4c", 0, 0.8813, 0.25], ["Sn", "4c", 0, 0.6076, 0.25], ["O", "4c", 0, 0.2555, 0.25]], "relaxed_in": "r²SCAN", "starting_structure": "a calculated one from the Alexandria database"}, "values": {"sites": {"Au": {"isomer_shift_mm_per_s": null, "quadrupole_splitting_mm_per_s": 2.37, "Vzz_1e21_V_per_m2": 22.2, "asymmetry": 0.19, "Vzz_axis": "along b (towards a neighbouring Sc)"}}}, "ground_state": {"method": "r²SCAN", "program": "dft", "energy_above_hull_meV_per_atom": 77, "magnetic_order": "none"}, "notes_on_the_results": {"notes": ["The parameters are for atoms at rest. Velocities are for the γ ray of 77.3 keV. The splitting has the sign of eQVzz, for the ground level's tabulated quadrupole moment Q of +547 mb (Stone, IAEA, INDC(NDS)-0833, 2021).", "At Au the isomer shift comes out as +6.23 mm/s.", "By Löwdin's projections in the DFT code, Au's d orbitals hold 9.54 electrons, and dxy + dx²−y² − (dxz + dyz)/2 − dz² is +0.04, with z along the axis of Vzz. These counts move charge from anions to cations, so they compare only between sites with like neighbours, and to about 0.03 electron. A positive imbalance makes Vzz more positive, but uneven p orbitals, which aren't counted, often outweigh it.", "The isomer shift is against a source in Pt, from the density at the nucleus by a straight line that is fitted to the measured shifts of 12 sites. It misses those by nearly a fifth of their range, so the shift isn't given as a value."]}, "run_times": {"this_property": ["r²SCAN single point with electric field gradients (14 atoms, 864 k-points): 2.8 min on 4 vCPUs (Intel Xeon).", "r²SCAN single point with electric field gradients on a coarser k-mesh as a check (14 atoms, 320 k-points): 38 s on 4 vCPUs (Intel Xeon).", "r²SCAN single point (14 atoms, 320 k-points, spin-polarised): 1.9 min on 16 vCPUs (Intel Xeon).", "Together these used 44 vCPU-minutes."]}}